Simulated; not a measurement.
{"series": "Loss of X from ZnX2 as a radical, in the gas", "what_changes": "the ligand X", "about": "These values are gathered from the members' own records, and the series may have further members that aren't given here. A pair of members is compared in the methods that have both. The methods disagree on it if two put it in opposite orders, each by more than any stated margin, and it's otherwise too close to tell if one is within that margin. Signs are counted likewise. A percentage is null where the mean size is within the margin. Agreement between methods doesn't show that they're right.", "quantities": [{"quantity": "the reaction's enthalpy at 298 K, in kJ/mol", "methods_and_checks": ["Single points, in Gaussian bases, on PBE0-D3(BJ) structures, with shared vibrational and spin–orbit terms. CCSD(T) is in a triple-zeta basis, with MP2's correction to quadruple zeta. A member may never have been made. The check that follows covers only the members that are marked as within it. On 36 measured main-group bond enthalpies (nearly all to H, halogens or alkyls, and none of them to Ga or In), ωB97M-V is off by a mean of 10 kJ/mol (3.1%), and passes the marks that were set beforehand."], "members": [{"member": "ZnCp2 (X = Cp)", "ωB97M-V": 247.3, "PBE0-D3(BJ)": 241.8, "r²SCAN-D4": 234.9, "ωB97M(2)": 253.9, "CCSD(T)": 264.4}, {"member": "Zn(MeCp)2 (X = MeCp, methylcyclopentadienyl)", "ωB97M-V": 240.7, "PBE0-D3(BJ)": 234.2, "r²SCAN-D4": 226.6, "ωB97M(2)": 248.0, "CCSD(T)": 258.7}, {"member": "Zn(EtCp)2 (X = EtCp, ethylcyclopentadienyl)", "ωB97M-V": 245.1, "PBE0-D3(BJ)": 237.9, "r²SCAN-D4": 229.4, "ωB97M(2)": 251.6, "CCSD(T)": 263.2}, {"member": "Zn(iPrCp)2 (X = iPrCp, isopropylcyclopentadienyl)", "ωB97M-V": 249.9, "PBE0-D3(BJ)": 241.7, "r²SCAN-D4": 233.0, "ωB97M(2)": 254.7, "CCSD(T)": 266.1}, {"member": "Zn(C5Me5)2 (X = C5Me5, pentamethylcyclopentadienyl)", "ωB97M-V": 232.0, "PBE0-D3(BJ)": 219.7, "r²SCAN-D4": 211.2, "ωB97M(2)": 240.5}, {"member": "Zn(allyl)2 (X = allyl, allyl)", "note": "The DFT code warned of allyl in CCSD(T) (reference not lowest), so that method's value is less sure.", "ωB97M-V": 230.5, "PBE0-D3(BJ)": 213.6, "r²SCAN-D4": 200.4, "ωB97M(2)": 240.1, "CCSD(T)": 246.5}, {"member": "ZnH2 (X = H)", "note": "It's within the check.", "ωB97M-V": 333.4, "PBE0-D3(BJ)": 315.1, "r²SCAN-D4": 322.6, "ωB97M(2)": 332.9, "CCSD(T)": 339.8}, {"member": "ZnMe2 (X = Me)", "note": "Bonds like this one missed the check: ωB97M-V puts the first bonds of ZnEt2, CdMe2 and HgMe2 15 to 26% over their measured values, and CCSD(T) is high too.", "ωB97M-V": 311.4, "PBE0-D3(BJ)": 298.2, "r²SCAN-D4": 288.7, "ωB97M(2)": 316.0, "CCSD(T)": 319.9}, {"member": "ZnEt2 (X = Et)", "note": "Bonds like this one missed the check: ωB97M-V puts the first bonds of ZnEt2, CdMe2 and HgMe2 15 to 26% over their measured values, and CCSD(T) is high too. ωB97M-V is 26% from this reaction's measured enthalpy, which is 219 kJ/mol by the data of Luo, Bond Dissociation Energies, CRC Handbook of Chemistry and Physics (2010), Tables 2 to 4. Either may be at fault.", "ωB97M-V": 275.3, "PBE0-D3(BJ)": 260.3, "r²SCAN-D4": 250.3, "ωB97M(2)": 283.2, "CCSD(T)": 290.4}, {"member": "Zn(nPr)2 (X = nPr, propyl)", "note": "Bonds like this one missed the check: ωB97M-V puts the first bonds of ZnEt2, CdMe2 and HgMe2 15 to 26% over their measured values, and CCSD(T) is high too.", "ωB97M-V": 282.4, "PBE0-D3(BJ)": 267.1, "r²SCAN-D4": 257.7, "ωB97M(2)": 290.3, "CCSD(T)": 297.9}, {"member": "Zn(iPr)2 (X = iPr, isopropyl)", "note": "Bonds like this one missed the check: ωB97M-V puts the first bonds of ZnEt2, CdMe2 and HgMe2 15 to 26% over their measured values, and CCSD(T) is high too.", "ωB97M-V": 248.1, "PBE0-D3(BJ)": 231.0, "r²SCAN-D4": 221.0, "ωB97M(2)": 259.0, "CCSD(T)": 268.3}, {"member": "Zn(iBu)2 (X = iBu, isobutyl)", "note": "Bonds like this one missed the check: ωB97M-V puts the first bonds of ZnEt2, CdMe2 and HgMe2 15 to 26% over their measured values, and CCSD(T) is high too.", "ωB97M-V": 290.6, "PBE0-D3(BJ)": 274.7, "r²SCAN-D4": 265.3, "ωB97M(2)": 297.8, "CCSD(T)": 305.3}, {"member": "Zn(tBu)2 (X = tBu, tert-butyl)", "note": "Bonds like this one missed the check: ωB97M-V puts the first bonds of ZnEt2, CdMe2 and HgMe2 15 to 26% over their measured values, and CCSD(T) is high too.", "ωB97M-V": 231.9, "PBE0-D3(BJ)": 211.7, "r²SCAN-D4": 202.4, "ωB97M(2)": 245.0, "CCSD(T)": 255.5}, {"member": "Zn(CF3)2 (X = CF3, trifluoromethyl)", "note": "Bonds like this one missed the check: ωB97M-V puts the first bonds of ZnEt2, CdMe2 and HgMe2 15 to 26% over their measured values, and CCSD(T) is high too.", "ωB97M-V": 300.5, "PBE0-D3(BJ)": 274.5, "r²SCAN-D4": 271.2, "ωB97M(2)": 300.7, "CCSD(T)": 307.1}, {"member": "Zn(vinyl)2 (X = vinyl, vinyl)", "ωB97M-V": 343.1, "PBE0-D3(BJ)": 328.3, "r²SCAN-D4": 318.6, "ωB97M(2)": 349.9, "CCSD(T)": 354.8}, {"member": "ZnPh2 (X = Ph)", "ωB97M-V": 350.5, "PBE0-D3(BJ)": 334.2, "r²SCAN-D4": 322.4, "ωB97M(2)": 358.3, "CCSD(T)": 364.5}, {"member": "Zn(SiH3)2 (X = SiH3, silyl)", "note": "It's within the check.", "ωB97M-V": 280.3, "PBE0-D3(BJ)": 266.6, "r²SCAN-D4": 261.2, "ωB97M(2)": 280.5, "CCSD(T)": 283.3}, {"member": "Zn(SiMe3)2 (X = SiMe3, trimethylsilyl)", "note": "It's within the check.", "ωB97M-V": 266.9, "PBE0-D3(BJ)": 247.2, "r²SCAN-D4": 242.2, "ωB97M(2)": 267.6, "CCSD(T)": 272.7}, {"member": "ZnF2 (X = F)", "note": "It's within the check.", "ωB97M-V": 498.6, "PBE0-D3(BJ)": 482.8, "r²SCAN-D4": 494.9, "ωB97M(2)": 497.4, "CCSD(T)": 506.2}, {"member": "ZnCl2 (X = Cl)", "note": "It's within the check.", "ωB97M-V": 430.9, "PBE0-D3(BJ)": 422.0, "r²SCAN-D4": 426.3, "ωB97M(2)": 428.0, "CCSD(T)": 431.9}, {"member": "ZnBr2 (X = Br)", "note": "It's within the check.", "ωB97M-V": 365.8, "PBE0-D3(BJ)": 366.6, "r²SCAN-D4": 371.0, "ωB97M(2)": 376.5, "CCSD(T)": 381.4}, {"member": "ZnI2 (X = I)", "note": "It's within the check.", "ωB97M-V": 298.9, "PBE0-D3(BJ)": 303.1, "r²SCAN-D4": 303.1, "ωB97M(2)": 313.5, "CCSD(T)": 314.7}, {"member": "Zn(NCO)2 (X = NCO, isocyanato)", "ωB97M-V": 425.6, "PBE0-D3(BJ)": 419.0, "r²SCAN-D4": 412.3, "ωB97M(2)": 431.1, "CCSD(T)": 439.4}, {"member": "Zn(NH2)2 (X = NH2, amido)", "ωB97M-V": 358.1, "PBE0-D3(BJ)": 342.8, "r²SCAN-D4": 338.0, "ωB97M(2)": 363.2, "CCSD(T)": 367.4}, {"member": "Zn(NHMe)2 (X = NHMe, methylamido)", "ωB97M-V": 317.4, "PBE0-D3(BJ)": 300.5, "r²SCAN-D4": 292.5, "ωB97M(2)": 325.3, "CCSD(T)": 333.2}, {"member": "Zn(NHtBu)2 (X = NHtBu, tert-butylamido)", "ωB97M-V": 332.6, "PBE0-D3(BJ)": 315.4, "r²SCAN-D4": 308.9, "ωB97M(2)": 340.1, "CCSD(T)": 348.9}, {"member": "Zn(NMe2)2 (X = NMe2, dimethylamido)", "ωB97M-V": 289.2, "PBE0-D3(BJ)": 271.9, "r²SCAN-D4": 262.4, "ωB97M(2)": 299.4, "CCSD(T)": 308.7}, {"member": "Zn(NEtMe)2 (X = NEtMe, ethylmethylamido)", "ωB97M-V": 296.9, "PBE0-D3(BJ)": 280.1, "r²SCAN-D4": 272.0, "ωB97M(2)": 306.3, "CCSD(T)": 317.5}, {"member": "Zn(NEt2)2 (X = NEt2, diethylamido)", "ωB97M-V": 305.0, "PBE0-D3(BJ)": 288.4, "r²SCAN-D4": 281.3, "ωB97M(2)": 313.5, "CCSD(T)": 325.8}, {"member": "Zn(NiPr2)2 (X = NiPr2, diisopropylamido)", "ωB97M-V": 312.0, "PBE0-D3(BJ)": 294.9, "r²SCAN-D4": 286.7, "ωB97M(2)": 318.7, "CCSD(T)": 329.2}, {"member": "Zn(hmds)2 (X = hmds, bis(trimethylsilyl)amido)", "ωB97M-V": 405.1, "PBE0-D3(BJ)": 391.5, "r²SCAN-D4": 382.3, "ωB97M(2)": 411.5}, {"member": "Zn(OH)2 (X = OH, hydroxo)", "ωB97M-V": 410.1, "PBE0-D3(BJ)": 395.6, "r²SCAN-D4": 399.8, "ωB97M(2)": 415.2, "CCSD(T)": 421.5}, {"member": "Zn(OMe)2 (X = OMe, methoxo)", "ωB97M-V": 337.0, "PBE0-D3(BJ)": 319.2, "r²SCAN-D4": 318.6, "ωB97M(2)": 346.4, "CCSD(T)": 358.7}, {"member": "Zn(OEt)2 (X = OEt, ethoxo)", "ωB97M-V": 343.8, "PBE0-D3(BJ)": 326.2, "r²SCAN-D4": 326.4, "ωB97M(2)": 353.5, "CCSD(T)": 367.4}, {"member": "Zn(OiPr)2 (X = OiPr, isopropoxo)", "ωB97M-V": 355.6, "PBE0-D3(BJ)": 338.3, "r²SCAN-D4": 338.3, "ωB97M(2)": 364.7, "CCSD(T)": 378.0}, {"member": "Zn(OtBu)2 (X = OtBu, tert-butoxo)", "ωB97M-V": 358.1, "PBE0-D3(BJ)": 340.2, "r²SCAN-D4": 340.1, "ωB97M(2)": 367.1, "CCSD(T)": 380.7}, {"member": "Zn(OSiMe3)2 (X = OSiMe3, trimethylsiloxo)", "ωB97M-V": 428.5, "PBE0-D3(BJ)": 412.3, "r²SCAN-D4": 410.1, "ωB97M(2)": 436.0, "CCSD(T)": 448.8}, {"member": "Zn(SH)2 (X = SH, sulfanyl)", "ωB97M-V": 351.3, "PBE0-D3(BJ)": 343.6, "r²SCAN-D4": 344.5, "ωB97M(2)": 353.1, "CCSD(T)": 356.4}, {"member": "Zn(SMe)2 (X = SMe, methanethiolato)", "ωB97M-V": 317.6, "PBE0-D3(BJ)": 309.0, "r²SCAN-D4": 309.6, "ωB97M(2)": 322.2, "CCSD(T)": 327.6}, {"member": "Zn(OAc)2 (X = OAc, acetato)", "note": "The DFT code warned of OAc in CCSD(T) (other roots, reference not lowest), so that method's value is less sure.", "ωB97M-V": 440.1, "PBE0-D3(BJ)": 410.9, "r²SCAN-D4": 397.7, "ωB97M(2)": 438.4, "CCSD(T)": 455.5}, {"member": "Zn(acac)2 (X = acac, acetylacetonato)", "ωB97M-V": 414.9, "PBE0-D3(BJ)": 405.3, "r²SCAN-D4": 407.1, "ωB97M(2)": 420.2, "CCSD(T)": 432.6}, {"member": "Zn(tfac)2 (X = tfac, trifluoroacetylacetonato)", "ωB97M-V": 422.8, "PBE0-D3(BJ)": 413.6, "r²SCAN-D4": 416.3, "ωB97M(2)": 428.5, "CCSD(T)": 441.2}, {"member": "Zn(hfac)2 (X = hfac, hexafluoroacetylacetonato)", "ωB97M-V": 434.4, "PBE0-D3(BJ)": 426.9, "r²SCAN-D4": 429.7, "ωB97M(2)": 440.2}, {"member": "Zn(thd)2 (X = thd, 2,2,6,6-tetramethyl-3,5-heptanedionato)", "ωB97M-V": 426.0, "PBE0-D3(BJ)": 415.0, "r²SCAN-D4": 414.9, "ωB97M(2)": 431.3}, {"member": "Zn(acnac)2 (X = acnac, 4-methylamino-3-penten-2-onato)", "ωB97M-V": 407.3, "PBE0-D3(BJ)": 395.3, "r²SCAN-D4": 393.8, "ωB97M(2)": 414.4, "CCSD(T)": 426.2}, {"member": "Zn(nacnac)2 (X = nacnac, N,N'-dimethyl-2,4-pentanediiminato)", "ωB97M-V": 403.7, "PBE0-D3(BJ)": 393.0, "r²SCAN-D4": 388.5, "ωB97M(2)": 411.9}, {"member": "Zn(Me-amd)2 (X = Me-amd, N,N'-dimethylacetamidinato)", "note": "The DFT code warned of Me-amd in CCSD(T) (reference not lowest), so that method's value is less sure.", "ωB97M-V": 357.8, "PBE0-D3(BJ)": 344.0, "r²SCAN-D4": 336.8, "ωB97M(2)": 366.5, "CCSD(T)": 378.8}, {"member": "Zn(iPr-fmd)2 (X = iPr-fmd, N,N'-diisopropylformamidinato)", "ωB97M-V": 371.1, "PBE0-D3(BJ)": 357.7, "r²SCAN-D4": 348.8, "ωB97M(2)": 378.6}, {"member": "Zn(iPr-amd)2 (X = iPr-amd, N,N'-diisopropylacetamidinato)", "ωB97M-V": 377.7, "PBE0-D3(BJ)": 364.0, "r²SCAN-D4": 355.1, "ωB97M(2)": 384.4}, {"member": "Zn(guan)2 (X = guan, N,N'-diisopropyl-2-dimethylamidoguanidinato)", "ωB97M-V": 381.2, "PBE0-D3(BJ)": 363.4, "r²SCAN-D4": 353.6, "ωB97M(2)": 384.6}, {"member": "Zn(triaz)2 (X = triaz, 1,3-diisopropyltriazenido)", "ωB97M-V": 365.2, "PBE0-D3(BJ)": 342.5, "r²SCAN-D4": 330.1, "ωB97M(2)": 371.7}, {"member": "Zn(dmae)2 (X = dmae, 2-dimethylaminoethoxo)", "note": "ωB97M-V's reaction energy is 30 kJ/mol below CCSD(T)'s 455 (both electronic), so the main value is unsure.", "ωB97M-V": 412.9, "PBE0-D3(BJ)": 382.5, "r²SCAN-D4": 369.9, "ωB97M(2)": 420.1, "CCSD(T)": 443.1}, {"member": "Zn(dmap)2 (X = dmap, 1-dimethylamino-2-propoxo)", "note": "ωB97M-V's reaction energy is 31 kJ/mol below CCSD(T)'s 459 (both electronic), so the main value is unsure.", "ωB97M-V": 417.7, "PBE0-D3(BJ)": 387.5, "r²SCAN-D4": 374.6, "ωB97M(2)": 425.0, "CCSD(T)": 448.6}, {"member": "Zn(dmamp)2 (X = dmamp, 1-dimethylamino-2-methyl-2-propoxo)", "ωB97M-V": 420.8, "PBE0-D3(BJ)": 388.7, "r²SCAN-D4": 376.5, "ωB97M(2)": 428.7}, {"member": "Zn(mmp)2 (X = mmp, 1-methoxy-2-methyl-2-propoxo)", "note": "ωB97M-V's reaction energy is 27 kJ/mol below CCSD(T)'s 440 (both electronic), so the main value is unsure.", "ωB97M-V": 402.8, "PBE0-D3(BJ)": 377.1, "r²SCAN-D4": 371.4, "ωB97M(2)": 408.9, "CCSD(T)": 430.1}, {"member": "Zn(dmp)2 (X = dmp, 3-dimethylaminopropyl)", "ωB97M-V": 329.6, "PBE0-D3(BJ)": 309.8, "r²SCAN-D4": 300.8, "ωB97M(2)": 335.6, "CCSD(T)": 346.2}], "agreement": {"margin": 4.0, "all methods": {"on_each_member's_sign": {"agree": 56, "disagree": 0}, "on_each_pair's_order": {"agree": 1394, "disagree": 64, "too_close_to_tell": 82}}, "PBE0-D3(BJ) against ωB97M-V": {"on_each_member's_sign": {"agree": 56, "disagree": 0}, "on_each_pair's_order": {"agree": 1449, "disagree": 19, "too_close_to_tell": 72}, "mean_difference": -15.1, "mean_absolute_difference_as_percent_of_the_mean_size": 4.4, "mean_absolute_difference_in_changes_between_members_as_percent_of_their_mean_size": 9.9}, "r²SCAN-D4 against ωB97M-V": {"on_each_member's_sign": {"agree": 56, "disagree": 0}, "on_each_pair's_order": {"agree": 1433, "disagree": 38, "too_close_to_tell": 69}, "mean_difference": -20.4, "mean_absolute_difference_as_percent_of_the_mean_size": 6.0, "mean_absolute_difference_in_changes_between_members_as_percent_of_their_mean_size": 15.8}, "ωB97M(2) against ωB97M-V": {"on_each_member's_sign": {"agree": 56, "disagree": 0}, "on_each_pair's_order": {"agree": 1467, "disagree": 0, "too_close_to_tell": 73}, "mean_difference": 6.39, "mean_absolute_difference_as_percent_of_the_mean_size": 1.9, "mean_absolute_difference_in_changes_between_members_as_percent_of_their_mean_size": 4.9}, "CCSD(T) against ωB97M-V": {"on_each_member's_sign": {"agree": 46, "disagree": 0}, "on_each_pair's_order": {"agree": 968, "disagree": 10, "too_close_to_tell": 57}, "mean_difference": 16.0, "mean_absolute_difference_as_percent_of_the_mean_size": 4.8, "mean_absolute_difference_in_changes_between_members_as_percent_of_their_mean_size": 9.9}}}, {"quantity": "the length of the bond that breaks, in Å", "methods_and_checks": ["Relaxed in PBE0-D3(BJ), in the DFT code. On 33 measured gas-phase bond lengths, PBE0-D3(BJ) is off by a mean of 0.009 Å (0.5%), and passes the marks that were set beforehand."], "members": [{"member": "ZnH2 (X = H)", "PBE0-D3(BJ)": 1.527}, {"member": "ZnMe2 (X = Me)", "PBE0-D3(BJ)": 1.926}, {"member": "ZnEt2 (X = Et)", "PBE0-D3(BJ)": 1.941}, {"member": "Zn(nPr)2 (X = nPr, propyl)", "PBE0-D3(BJ)": 1.944}, {"member": "Zn(iPr)2 (X = iPr, isopropyl)", "PBE0-D3(BJ)": 1.955}, {"member": "Zn(iBu)2 (X = iBu, isobutyl)", "PBE0-D3(BJ)": 1.947}, {"member": "Zn(tBu)2 (X = tBu, tert-butyl)", "PBE0-D3(BJ)": 1.967}, {"member": "Zn(CF3)2 (X = CF3, trifluoromethyl)", "PBE0-D3(BJ)": 1.975}, {"member": "Zn(vinyl)2 (X = vinyl, vinyl)", "PBE0-D3(BJ)": 1.91}, {"member": "ZnPh2 (X = Ph)", "PBE0-D3(BJ)": 1.916}, {"member": "Zn(SiH3)2 (X = SiH3, silyl)", "PBE0-D3(BJ)": 2.373}, {"member": "Zn(SiMe3)2 (X = SiMe3, trimethylsilyl)", "PBE0-D3(BJ)": 2.398}, {"member": "ZnF2 (X = F)", "PBE0-D3(BJ)": 1.718}, {"member": "ZnCl2 (X = Cl)", "PBE0-D3(BJ)": 2.066}, {"member": "ZnBr2 (X = Br)", "PBE0-D3(BJ)": 2.203}, {"member": "ZnI2 (X = I)", "PBE0-D3(BJ)": 2.396}, {"member": "Zn(NCO)2 (X = NCO, isocyanato)", "PBE0-D3(BJ)": 1.768}, {"member": "Zn(NH2)2 (X = NH2, amido)", "PBE0-D3(BJ)": 1.799}, {"member": "Zn(NHMe)2 (X = NHMe, methylamido)", "PBE0-D3(BJ)": 1.788}, {"member": "Zn(NHtBu)2 (X = NHtBu, tert-butylamido)", "PBE0-D3(BJ)": 1.796}, {"member": "Zn(NMe2)2 (X = NMe2, dimethylamido)", "PBE0-D3(BJ)": 1.789}, {"member": "Zn(NEtMe)2 (X = NEtMe, ethylmethylamido)", "PBE0-D3(BJ)": 1.795}, {"member": "Zn(NEt2)2 (X = NEt2, diethylamido)", "PBE0-D3(BJ)": 1.801}, {"member": "Zn(NiPr2)2 (X = NiPr2, diisopropylamido)", "PBE0-D3(BJ)": 1.804}, {"member": "Zn(hmds)2 (X = hmds, bis(trimethylsilyl)amido)", "PBE0-D3(BJ)": 1.811}, {"member": "Zn(OH)2 (X = OH, hydroxo)", "PBE0-D3(BJ)": 1.754}, {"member": "Zn(OMe)2 (X = OMe, methoxo)", "PBE0-D3(BJ)": 1.752}, {"member": "Zn(OEt)2 (X = OEt, ethoxo)", "PBE0-D3(BJ)": 1.757}, {"member": "Zn(OiPr)2 (X = OiPr, isopropoxo)", "PBE0-D3(BJ)": 1.759}, {"member": "Zn(OtBu)2 (X = OtBu, tert-butoxo)", "PBE0-D3(BJ)": 1.758}, {"member": "Zn(OSiMe3)2 (X = OSiMe3, trimethylsiloxo)", "PBE0-D3(BJ)": 1.741}, {"member": "Zn(SH)2 (X = SH, sulfanyl)", "PBE0-D3(BJ)": 2.144}, {"member": "Zn(SMe)2 (X = SMe, methanethiolato)", "PBE0-D3(BJ)": 2.143}]}]}